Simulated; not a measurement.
{"series": "IrO(Cp)* → Ir(Cp)* + O* (Cp is cyclopentadienyl, C5H5), on the clean faces of conductors", "what_changes": "the face", "about": "These values are gathered from the members' own records, and the series may have further members that aren't given here. A pair of members is compared in the methods that have both. The methods disagree on it if two put it in opposite orders, each by more than any stated margin, and it's otherwise too close to tell if one is within that margin. Signs are counted likewise. A percentage is null where the mean size is within the margin. Agreement between methods doesn't show that they're right.", "quantities": [{"quantity": "the reaction's energy, in eV", "methods_and_checks": ["Plane-wave PAW DFT. rev-vdW-DF2 made the structures and vibrations, from starts that learned potentials proposed, and r²SCAN+rVV10, optB88-vdW and RPBE are single points on those structures. optB88-vdW is close kin to rev-vdW-DF2, so their agreement shows little, and RPBE has no dispersion, so it binds large fragments too weakly. A star marks what is adsorbed. Each fragment is alone in its cell on a clean face, where a film that grows is crowded and rough. Energies are electronic, with no zero-point energy unless they say so. Against 9 binding energies of H, O and small molecules on Ru, Rh and Ir, derived from measurements, the mean absolute error was 0.33 eV (29% of the mean size) in rev-vdW-DF2, 0.49 (43%) in r²SCAN+rVV10, 0.33 (29%) in optB88-vdW and 0.29 (25%) in RPBE. In rev-vdW-DF2, all of them were too strong. RPBE's error is mostly that of NH₃ and two alkanes, which it binds too weakly or not at all. In rev-vdW-DF2, 7 differences between them of over 0.2 eV (0.61 on average) were 25% off, and 100% had the right sign. So rev-vdW-DF2 missed our pass mark (0.2 eV and 25%, with differences under 50% off and 85% right in sign). Trends between faces are barely tested. No measured case had a halogen, a precursor or a large ligand, or was on Mo or a compound. In all 26 whole reactions that were checked against tabulated enthalpies (of metal halides, carbonyls and RuO₄), all four methods put the way from the gaseous precursor to the film too far uphill, by a mean 1.6 to 1.9 eV a molecule (47% to 57% of the mean size). Their spread doesn't show this error, and how it's shared among the steps is unknown."], "members": [{"member": "Ir(100)", "note": "IrO(Cp)* has a ring that lies on the slab, and holds its Ir by only one carbon, so it's well on the way to splitting.", "rev-vdW-DF2": -0.26, "r²SCAN+rVV10": -0.39, "optB88-vdW": -0.36, "RPBE": -0.71}, {"member": "Ir(111)", "note": "IrO(Cp)* has a ring that lies on the slab, and holds its Ir by only one carbon, so it's well on the way to splitting.", "rev-vdW-DF2": -0.18, "r²SCAN+rVV10": -0.24, "optB88-vdW": -0.25, "RPBE": -0.63}, {"member": "Ir(211)", "note": "IrO(Cp)* has a ring that lies on the slab, and holds its Ir by only one carbon, so it's well on the way to splitting.", "rev-vdW-DF2": -0.88, "r²SCAN+rVV10": -0.88, "optB88-vdW": -0.91, "RPBE": -1.02}], "agreement": {"margin": 0.05, "all methods but RPBE": {"on_each_member's_sign": {"agree": 3, "disagree": 0}, "on_each_pair's_order": {"agree": 3, "disagree": 0}}, "all methods": {"on_each_member's_sign": {"agree": 3, "disagree": 0}, "on_each_pair's_order": {"agree": 3, "disagree": 0}}, "r²SCAN+rVV10 against rev-vdW-DF2": {"on_each_member's_sign": {"agree": 3, "disagree": 0}, "on_each_pair's_order": {"agree": 3, "disagree": 0}, "mean_difference": -0.0633, "mean_absolute_difference_as_percent_of_the_mean_size": 14.4, "mean_absolute_difference_in_changes_between_members_as_percent_of_their_mean_size": 18.6}, "optB88-vdW against rev-vdW-DF2": {"on_each_member's_sign": {"agree": 3, "disagree": 0}, "on_each_pair's_order": {"agree": 3, "disagree": 0}, "mean_difference": -0.0667, "mean_absolute_difference_as_percent_of_the_mean_size": 15.2, "mean_absolute_difference_in_changes_between_members_as_percent_of_their_mean_size": 10.0}, "RPBE against rev-vdW-DF2": {"on_each_member's_sign": {"agree": 3, "disagree": 0}, "on_each_pair's_order": {"agree": 3, "disagree": 0}, "mean_difference": -0.347, "mean_absolute_difference_as_percent_of_the_mean_size": 78.8, "mean_absolute_difference_in_changes_between_members_as_percent_of_their_mean_size": 44.3}}}, {"quantity": "the barrier, as the rise from the reactants to the highest of them, the top and the products, in eV", "methods_and_checks": ["Plane-wave PAW DFT. rev-vdW-DF2 made the structures and vibrations, from starts that learned potentials proposed, and r²SCAN+rVV10, optB88-vdW and RPBE are single points on those structures. optB88-vdW is close kin to rev-vdW-DF2, so their agreement shows little, and RPBE has no dispersion, so it binds large fragments too weakly. A star marks what is adsorbed. Each fragment is alone in its cell on a clean face, where a film that grows is crowded and rough. Energies are electronic, with no zero-point energy unless they say so. Against 15 barriers of small molecules on Ru, Rh, Ir and NiAl, derived from measurements (three are those of functionals that match molecular beams, one of them RPBE), the mean absolute error was 0.41 eV (46% of the mean size) in rev-vdW-DF2, 0.50 (55%) in r²SCAN+rVV10, 0.35 (39%) in optB88-vdW and 0.16 (18%) in RPBE. On average rev-vdW-DF2 put the 7 from the gas 0.56 eV (77%) too low, the 5 splittings on the surface 0.29 eV (31%) too low and the 3 recombinations 0.28 eV (22%) too high. In rev-vdW-DF2, 29 differences between them of over 0.2 eV (0.87 on average) were 58% off, and 86% had the right sign. So rev-vdW-DF2 missed our pass mark (0.2 eV and 25%, with differences under 50% off and 85% right in sign). RPBE met it. Trends between faces are barely tested. No measured case had a halogen, a precursor or a large ligand, or was on Mo or a silicide. In all 26 whole reactions that were checked against tabulated enthalpies (of metal halides, carbonyls and RuO₄), all four methods put the way from the gaseous precursor to the film too far uphill, by a mean 1.6 to 1.9 eV a molecule (47% to 57% of the mean size). Their spread doesn't show this error, and how it's shared among the steps is unknown."], "members": [{"member": "Ir(100)", "note": "IrO(Cp)* has a ring that lies on the slab, and holds its Ir by only one carbon, so it's well on the way to splitting.", "rev-vdW-DF2": 0.6, "r²SCAN+rVV10": 0.53, "optB88-vdW": 0.58, "RPBE": 0.84}, {"member": "Ir(111)", "note": "IrO(Cp)* has a ring that lies on the slab, and holds its Ir by only one carbon, so it's well on the way to splitting. ", "rev-vdW-DF2": 0.6, "r²SCAN+rVV10": 0.61, "optB88-vdW": 0.51, "RPBE": 0.16}, {"member": "Ir(211)", "note": "IrO(Cp)* has a ring that lies on the slab, and holds its Ir by only one carbon, so it's well on the way to splitting.", "rev-vdW-DF2": 0.35, "r²SCAN+rVV10": 0.39, "optB88-vdW": 0.33, "RPBE": 0.4}], "agreement": {"margin": 0.05, "all methods but RPBE": {"on_each_member's_sign": {"agree": 3, "disagree": 0}, "on_each_pair's_order": {"agree": 2, "disagree": 1}}, "all methods": {"on_each_member's_sign": {"agree": 3, "disagree": 0}, "on_each_pair's_order": {"agree": 1, "disagree": 2}}, "r²SCAN+rVV10 against rev-vdW-DF2": {"on_each_member's_sign": {"agree": 3, "disagree": 0}, "on_each_pair's_order": {"agree": 2, "disagree": 0, "too_close_to_tell": 1}, "mean_difference": -0.00667, "mean_absolute_difference_as_percent_of_the_mean_size": 7.7, "mean_absolute_difference_in_changes_between_members_as_percent_of_their_mean_size": 44.0}, "optB88-vdW against rev-vdW-DF2": {"on_each_member's_sign": {"agree": 3, "disagree": 0}, "on_each_pair's_order": {"agree": 2, "disagree": 0, "too_close_to_tell": 1}, "mean_difference": -0.0433, "mean_absolute_difference_as_percent_of_the_mean_size": 8.4, "mean_absolute_difference_in_changes_between_members_as_percent_of_their_mean_size": 28.0}, "RPBE against rev-vdW-DF2": {"on_each_member's_sign": {"agree": 3, "disagree": 0}, "on_each_pair's_order": {"agree": 1, "disagree": 1, "too_close_to_tell": 1}, "mean_difference": -0.05, "mean_absolute_difference_as_percent_of_the_mean_size": 47.1, "mean_absolute_difference_in_changes_between_members_as_percent_of_their_mean_size": 272.0}}}]}